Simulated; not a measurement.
{"formula": "SrYAuSe3", "space_group": "C2/m", "property": "Bader charges", "method": {"name": "r²SCAN+rVV10, with Bader's analysis of the density", "program": "our DFT code", "known_error": "In our tests on over 100 crystals, our DFT code's and VASP's mean charges of an element differed by 0.01 e in the median, and by about 0.3 e at most, in perchlorates, where our DFT code's match a calculation with all the electrons."}, "notes": ["Sites are numbered by element in the order of the structure's list, and are given only where an element's atoms differ by 0.05 e or more.", "A Bader charge is not an oxidation state: in a salt it's usually smaller, and in an alloy it also counts how the atoms share the space.", "Our own script averages the atoms' charges, and gives any maximum of the density on a bond between two like atoms of a non-metal or metalloid to those atoms.", "The values leave out spin–orbit coupling."], "caution": "The crystal's structure or ground state is in some doubt; see the notes after the results.", "values": {"mean_charges_e": {"Sr": 1.52, "Y": 1.96, "Au": -0.14, "Se": -1.11}, "charges_of_unlike_sites_e": {"Se1": -0.71, "Se2": -1.04, "Se3": -1.09, "Se4": -1.36}, "mean_basin_volumes_Å3": {"Sr": 19.0, "Y": 14.9, "Au": 25.3, "Se": 31.4}}, "structure": {"cell": {"a": 18.302, "b": 4.072, "c": 8.402, "beta": 101.43}, "sites": [["Sr", "4i", 0.1272, 0, 0.5777], ["Y", "4i", 0.1639, 0, 0.0924], ["Au", "4i", 0.4541, 0, 0.7843], ["Se", "2a", 0, 0, 0], ["Se", "2d", 0, 0.5, 0.5], ["Se", "4i", 0.3133, 0, 0.66], ["Se", "4i", 0.3256, 0, 0.1387]], "relaxed_in": "r²SCAN+rVV10", "starting_structure": "a calculated one from the Open Quantum Materials Database"}, "ground_state": {"method": "r²SCAN+rVV10", "program": "our DFT code", "energy_above_hull_meV_per_atom": 85, "magnetic_order": "none"}, "notes_on_the_results": {"notes": ["The remaining notes are on the crystal's structure and ground state.", "In r²SCAN+rVV10, a gap as narrow as this crystal's is often half the real one, or less."]}, "run_times": {"this_property": ["Our DFT code, r²SCAN+rVV10 single point with Bader charges (12 atoms, 288 k-points): 31 s on 16 vCPUs (Intel Xeon)."]}}